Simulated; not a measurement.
{"material": "amorphous Ge₁₉Te₈₁", "family": "selector and phase-change alloys", "design": {"base": "Te", "second": "Ge", "second_percent": 19, "third": null, "third_percent": 0, "fourth": null, "fourth_percent": 0}, "nominal_atomic_percent": {"Ge": 19.0, "Te": 81.0}, "method": "One cell of this glass, which learned potentials quenched from the melt and DFT then relaxed. One cell's values scatter about the glass's. The melts were cooled under a load, which was chosen to bring six trial glasses near their measured densities. So fast a quench leaves more disorder than a real glass has, and the composition may really crystallise or unmix. VASP then calculated the cells in r²SCAN+rVV10 at one k-point, without spin. A cell counts as relaxed if no force is over 0.15 eV/Å. A learned potential proposes how the ions follow a strain or a field, and directions in which it slides are pinned. That can leave one cell's modulus a fifth too high. The moduli are Voigt's averages, an upper bound. Neighbours are counted within 0.4 Å of the sum of their covalent radii but not across four-membered rings, and their means are over the atoms. The mean bond length averages each kind of bond's median. The formation energy is from the elements' crystals and molecules, whose runs had their own cutoff and k-meshes, with no correction. The electrons' responses are plain r²SCAN's. The spectrum is of independent electrons on a finer mesh, with the empty bands raised by HSE06's shift. Tauc's line is fitted where α is 100,000 to 400,000 per cm. The index is at 1550 nm, from that spectrum alone. The index leaves out the defects' absorption, below the Tauc gap or under 0.25 eV in r²SCAN. A nearly gapless cell's index can be a fifth from the others'.", "check_against_measurements": {"summary": "Against measurements on chalcogenide films and glasses, this method's mean error, and its root-mean-square error in a change, were: density 3% low and 4% (32 cases, and 1 with no value); Young's modulus 14% low and 20% (32 cases); index 7% high and 11% (18 cases); dielectric constant κ 4% high and 24% (8 cases, and 2 with no value); Tauc gap 22% low and 29% (27 cases). Over amorphous materials of all sorts, they were 1% high and 2% for 50 bond lengths, and 1% high and 13% for 53 coordination numbers. Between like materials the Tauc gap did no better than predicting no change. There were too few cases to judge dielectric constant κ. No formation energy or thermal conductivity was compared.", "properties": {"density": {"bar": "met", "least_change_taken_as_resolved": "10%"}, "Young's modulus": {"bar": "missed, with an error in a change of 20%, against a bar of 13% and 44% for predicting no change", "least_change_taken_as_resolved": "22%"}, "refractive index": {"bar": "missed, with an error in a change of 11%, against a bar of 3.5% and 22% for predicting no change", "least_change_taken_as_resolved": "13%"}, "mean bond length": {"bar": "missed, with an error in a change of 2.7% among films, against a bar of 2% and 22% for predicting no change", "least_change_taken_as_resolved": "4%"}, "mean coordination number": {"bar": "missed, with an error in a change of 13% (15% among films), against a bar of 10% and 69% for predicting no change", "least_change_taken_as_resolved": "17%"}}, "failed": {"Tauc gap, between like materials": "an error in a change of 29%, against a bar of 9% and 24% for predicting no change"}}, "atoms_in_the_cell": {"Ge": 19, "Te": 81}, "density_g_per_cm3": 5.471, "youngs_modulus_gpa": 18.963, "mean_coordination": 2.46, "mean_bond_length_angstrom": 2.735, "formation_energy_ev_per_atom": 0.083, "refractive_index": 4.686, "tauc_gap_ev": 0.666, "bulk_modulus_gpa": 15.342, "shear_modulus_gpa": 7.327, "electronic_dielectric_constant": 16.995, "hse06_gap_between_levels_at_gamma_ev": 0.912, "failures": [], "structure_from_the_learned_potential": {"cubic_cell_side_angstrom": 15.083, "positions_angstrom": {"Ge": [[10.526, 12.643, 0.167], [3.654, 4.699, 11.954], [11.407, 11.16, 11.287], [2.944, 5.568, 7.164], [6.291, 1.508, 4.93], [0.766, 12.139, 2.225], [7.198, 15.053, 1.483], [4.35, 8.247, 11.635], [13.765, 10.944, 14.144], [11.043, 4.635, 12.359], [12.572, 8.02, 7.447], [12.32, 6.198, 3.369], [6.369, 7.134, 14.305], [7.694, 13.126, 3.097], [0.083, 5.625, 14.037], [1.404, 2.823, 9.579], [8.189, 13.668, 7.364], [9.094, 7.316, 1.722], [13.861, 13.187, 13.094]], "Te": [[0.124, 7.737, 0.713], [14.54, 3.636, 0.66], [14.753, 4.753, 9.599], [12.525, 2.586, 11.78], [2.712, 10.409, 2.103], [11.663, 13.713, 11.784], [2.057, 3.058, 1.452], [11.326, 1.229, 14.37], [8.929, 3.354, 7.331], [9.043, 7.204, 14.194], [8.352, 13.332, 13.613], [2.185, 6.971, 11.069], [10.585, 11.012, 5.756], [10.443, 6.19, 10.297], [8.711, 4.928, 2.764], [5.014, 1.077, 2.706], [12.621, 2.554, 5.731], [13.088, 10.046, 9.633], [5.786, 13.217, 0.039], [5.727, 1.02, 9.204], [1.616, 14.22, 0.812], [13.497, 11.229, 1.63], [10.744, 12.514, 8.064], [11.243, 8.451, 2.615], [6.162, 8.045, 5.623], [9.135, 11.228, 1.971], [3.392, 4.448, 4.828], [13.167, 9.894, 5.556], [13.442, 0.142, 2.832], [2.403, 10.891, 5.977], [14.098, 14.847, 9.757], [1.144, 1.251, 3.632], [6.103, 6.306, 11.781], [0.98, 8.239, 4.852], [12.459, 6.148, 13.963], [1.472, 2.466, 12.173], [3.301, 13.567, 9.183], [5.559, 6.43, 3.068], [6.957, 8.739, 2.221], [7.255, 11.203, 6.904], [14.974, 6.187, 3.084], [3.567, 0.736, 12.81], [11.326, 4.195, 2.032], [5.877, 11.87, 4.551], [8.976, 10.951, 10.373], [10.646, 14.995, 1.722], [7.87, 10.647, 12.932], [14.274, 0.114, 14.687], [6.005, 3.884, 5.935], [5.027, 7.024, 7.95], [0.496, 6.559, 7.287], [8.845, 4.1, 13.73], [9.853, 8.359, 7.875], [9.532, 13.985, 4.773], [12.344, 2.623, 8.9], [0.742, 13.245, 11.41], [5.046, 12.279, 11.101], [7.354, 13.984, 10.068], [5.698, 4.847, 0.546], [0.698, 12.766, 4.787], [2.527, 11.249, 13.297], [11.369, 10.046, 13.687], [5.747, 2.301, 12.199], [0.409, 9.352, 12.931], [11.815, 5.76, 5.866], [5.107, 9.839, 9.646], [5.397, 14.833, 6.61], [3.725, 3.724, 8.897], [8.167, 4.624, 9.65], [3.119, 5.321, 14.634], [8.933, 6.788, 5.769], [1.452, 11.603, 8.524], [10.015, 1.015, 8.404], [13.029, 14.905, 5.58], [13.073, 7.765, 11.462], [0.976, 0.724, 8.074], [0.296, 3.281, 5.374], [8.819, 1.616, 4.293], [8.764, 1.359, 13.051], [4.499, 9.223, 14.063], [3.975, 12.922, 2.338]]}}, "structure_relaxed_by_dft": {"cubic_cell_side_angstrom": 15.263, "positions_angstrom": {"Ge": [[10.231, 12.443, 15.151], [3.557, 4.98, 12.42], [11.367, 11.351, 11.262], [3.206, 5.538, 7.451], [6.473, 1.485, 4.998], [0.854, 12.256, 2.189], [7.312, 0.061, 1.411], [4.319, 8.473, 11.81], [13.956, 11.125, 14.259], [11.027, 4.853, 12.546], [12.867, 7.71, 7.542], [12.538, 6.182, 3.334], [6.353, 7.221, 14.528], [7.852, 13.373, 3.053], [14.935, 5.552, 13.939], [1.472, 3.048, 9.961], [8.457, 13.923, 7.397], [9.255, 7.323, 1.71], [13.968, 13.356, 13.182]], "Te": [[0.266, 7.608, 0.485], [14.636, 3.657, 0.601], [15.014, 5.001, 9.713], [12.734, 2.973, 11.979], [3.0, 10.762, 2.167], [11.657, 13.866, 11.984], [2.069, 3.478, 1.312], [11.489, 1.105, 14.455], [9.11, 3.368, 7.552], [9.028, 7.272, 14.366], [8.208, 13.406, 13.647], [2.128, 7.287, 11.214], [11.181, 11.028, 6.079], [10.36, 6.41, 10.497], [8.892, 4.933, 2.77], [5.154, 1.228, 2.772], [12.889, 2.503, 5.913], [13.089, 10.099, 9.781], [5.737, 13.399, 0.261], [5.723, 0.921, 9.137], [1.644, 14.381, 0.769], [13.822, 11.207, 1.604], [10.992, 12.843, 8.127], [11.447, 8.445, 2.573], [6.303, 8.117, 5.787], [9.186, 11.295, 2.036], [3.647, 4.469, 5.114], [13.834, 9.505, 5.69], [13.84, 15.181, 3.247], [2.508, 10.957, 5.807], [14.324, 0.015, 10.024], [1.028, 1.298, 3.405], [6.004, 6.406, 11.981], [0.974, 8.191, 4.672], [12.337, 6.314, 14.304], [1.305, 2.546, 12.525], [3.14, 13.619, 9.123], [5.898, 6.249, 2.926], [7.115, 8.738, 2.299], [7.522, 11.449, 6.897], [15.222, 6.082, 2.955], [3.437, 0.852, 12.873], [11.551, 4.148, 2.033], [6.078, 12.159, 4.632], [8.903, 10.821, 10.519], [10.826, 14.619, 1.263], [7.658, 10.773, 12.975], [14.461, 0.031, 14.848], [6.233, 3.819, 6.172], [5.219, 7.166, 8.141], [0.709, 6.377, 7.378], [8.855, 4.053, 13.823], [10.259, 8.804, 7.634], [9.699, 14.178, 4.82], [12.552, 2.788, 9.125], [0.6, 13.27, 11.397], [4.919, 12.477, 11.094], [7.218, 14.09, 10.121], [5.746, 4.791, 0.414], [0.61, 12.773, 4.758], [2.492, 11.327, 13.329], [11.512, 10.189, 13.744], [5.508, 2.686, 12.751], [0.353, 9.449, 12.968], [11.923, 5.693, 5.813], [5.105, 9.983, 9.738], [5.453, 14.944, 6.612], [3.875, 3.963, 9.499], [8.232, 4.694, 9.779], [3.047, 5.93, 0.06], [8.977, 7.054, 5.811], [1.487, 11.551, 8.353], [10.306, 1.111, 8.668], [13.446, 15.035, 5.978], [12.914, 8.006, 11.897], [0.985, 1.029, 8.364], [0.23, 3.311, 5.311], [9.05, 1.57, 4.364], [9.072, 1.395, 13.029], [4.364, 9.381, 14.297], [3.985, 13.41, 2.562]]}}, "run_times": ["melt and quench on a learned NEP in LAMMPS, and an anneal on PET-MAD-S 1.6, 6 runs (100 atoms): 616 to 664 s each on 4 vCPUs (Intel Xeon).", "r²SCAN+rVV10 relaxation in VASP, 6 runs (100 atoms): 676 to 3,062 s each on 16 vCPUs (AMD EPYC, Intel Xeon).", "r²SCAN response to a field in VASP, with no result, 3 runs: 84 to 164 s each on 16 vCPUs (AMD EPYC, Intel Xeon).", "r²SCAN+rVV10 elastic constants in VASP, 6 runs (100 atoms): 1,076 to 1,647 s each on 16 vCPUs (AMD EPYC, Intel Xeon).", "HSE06 levels in VASP, 4 runs (100 atoms): 221 to 251 s each on 16 vCPUs (Intel Xeon).", "r²SCAN optical spectrum in VASP, 4 runs (100 atoms): 482 to 752 s each on 16 vCPUs (AMD EPYC, Intel Xeon).", "r²SCAN response to a field in VASP (100 atoms): 3,636 s on 16 vCPUs (AMD EPYC).", "r²SCAN+rVV10 force constants in VASP (100 atoms): 693 s on 16 vCPUs (Intel Xeon)."]}